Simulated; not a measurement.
{"formula": "Y2IrCu", "space_group": "Fm-3m", "property": "orbital make-up of the electronic states", "method": {"name": "r²SCAN, with Löwdin's projections of the states", "program": "our DFT code", "known_error": "In our tests on 61 crystals, our DFT code and VASP agreed within 0.05 eV on a centre and 1 point on a share nine times in ten, but another choice of orbitals often changes a share by 10 to 60% of itself, and typically moves a centre by 0.1 eV, or by 0.3 for an early metal's d and 0.7 for a metal's p."}, "notes": ["Our DFT code projects the states on free atoms' orbitals, made orthogonal by Löwdin's method, and our own script averages over energy, so counts and shares are approximate.", "A shell's centre is the mean energy of the middle 80% of its filled states, over all its element's atoms, and its marks are the means around their 10% and 90% points. Its count includes its share of the bonds, so a formally empty shell has one too.", "Energies are from the Fermi level, and states are counted down to −12 eV, or −17 for Y 4d. A shell may have gaps between its marks, so its centre is a mean and needn't be a level. Weight in a distant band can pull a mark far out, and the centre too.", "Densities of states are of both spins, and are converged to about 5%, except beside narrow peaks and in dips. Those at the Fermi level are averaged over about 0.1 eV, so beside a steep edge they take in its tail.", "The rest of the states lies in shells that aren't named, such as most elements' outer s, or in no orbital, as between the atoms. Most metals' empty p shells aren't projected on, so their neighbours' counts and shares take in part of that weight.", "The d shell of Y is wide enough to take in part of the neighbours' states, so its weight in the filled states and at the Fermi level can be too high.", "These states are calculated without spin–orbit coupling, which would split Ir 5d."], "caution": "The crystal's structure or ground state is in some doubt; see the notes after the results.", "values": {"filled_shells": {"Y 4d": {"electrons_per_atom": 2.2, "centre_eV": -2.5, "lower_mark_eV": -4.3, "upper_mark_eV": -0.3}, "Ir 5d": {"electrons_per_atom": 8.1, "centre_eV": -2.56, "lower_mark_eV": -3.6, "upper_mark_eV": -1.7}, "Cu 3d": {"electrons_per_atom": 9.7, "centre_eV": -3.14, "lower_mark_eV": -3.6, "upper_mark_eV": -2.3}}, "states_at_the_fermi_level_per_eV_per_atom": 0.57, "mean_states_per_eV_per_atom_in_ranges_from_the_fermi_level": {"−1.5 to 0 eV": 0.42, "−0.3 to 0 eV": 0.64, "0 to 0.3 eV": 0.51, "0 to 1.5 eV": 0.6}, "shares_at_the_fermi_level_percent": {"Y 4d": 52, "Ir 5d": 16, "Cu 3d": 5, "the rest": 26}, "states_at_the_fermi_level_per_eV_per_atom_of_its_element": {"Y 4d": 0.6, "Ir 5d": 0.37, "Cu 3d": 0.11}}, "structure": {"cell": {"a": 6.867}, "sites": [["Y", "8c", 0.25, 0.25, 0.25], ["Ir", "4a", 0, 0, 0], ["Cu", "4b", 0.5, 0.5, 0.5]], "relaxed_in": "r²SCAN", "starting_structure": "a calculated one from the Materials Project"}, "ground_state": {"method": "r²SCAN", "program": "our DFT code", "energy_above_hull_meV_per_atom": 31, "magnetic_order": "none"}, "notes_on_the_results": {"notes": ["Within 1.5 eV of the Fermi level the density of states, per eV and atom and averaged over about 0.1 eV, is highest (0.94) at +1.30 eV. Within 1.5 eV of the Fermi level it is lowest (0.11) at −1.10 eV.", "The remaining notes are on the crystal's structure and ground state.", "The crystal lies 31 meV per atom above another structure of this formula, one from Alexandria in space group P2_1/m."]}, "run_times": {"this_property": ["Our DFT code, r²SCAN single point with density of states (4 atoms, 9×9×9 k-mesh, 17×17×17 k-mesh for the density of states): 20 s on 4 vCPUs (Intel Xeon)."]}}